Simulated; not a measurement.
{"formula": "Zr3Fe3NiGe2", "space_group": "P-62m", "property": "magnetocrystalline anisotropy and orbital moments", "method": {"name": "r²SCAN with spin–orbit coupling, in the projected form, by second variation, summed by tetrahedra, without the spins' canting", "program": "dft", "known_error": "On 20 ferromagnetic metals in our tests, given their measured structures and orders, it had the measured easy direction for 16 and the anisotropy constant within a factor of two for 10, but another order can reverse its sign. r²SCAN has no unique form for spins that can tilt. On 60 random magnets with small cells, in the DFT code but with smearing, older PAW data and coarser k-meshes, the spin–orbit part in its multicollinear form, which we trust less, differed from the projected form's by a median of 21%, and had the other sign for 6."}, "notes": ["The anisotropy is for 0 K, and includes the dipolar energy. We haven't tested the orbital moments against measurements.", "The remaining notes are on the crystal's structure and ground state.", "r²SCAN puts the magnetic metals Cr, Fe and Co too low in energy beside many of their compounds, so one that has been made can seem unstable, most of all where that element is among its competing phases.", "r²SCAN can give a metal moments that are too large, or that the real one lacks, and can choose the wrong order."], "values": {"anisotropy_constant_MJ_per_m3": -0.24, "anisotropy_energy_meV_per_magnetic_atom": -0.053, "easy_plane_at_right_angles_to": "c", "direction_is_clear_of_the_k_point_error": true, "field_that_turns_it_out_of_the_plane_T": 1.0, "spin_magnetisation_T": 0.59, "orbital_moments_μB": {"spins along c": {"Zr": -0.02, "Fe": 0.063, "Ni": 0.049}, "spins along a": {"Zr": -0.018, "Fe": 0.067, "Ni": 0.049}}}, "structure": {"cell": {"a": 6.721, "c": 3.684}, "sites": [["Zr", "3f", 0.4016, 0, 0], ["Fe", "3g", 0.761, 0, 0.5], ["Ni", "1a", 0, 0, 0], ["Ge", "2d", "1/3", "2/3", 0.5]], "relaxed_in": "r²SCAN", "starting_structure": "a calculated one from the Alexandria database"}, "ground_state": {"method": "r²SCAN", "program": "dft", "energy_above_hull_meV_per_atom": 88, "magnetic_order": "ferromagnetic"}, "notes_on_the_results": {"notes": ["Spin–orbit coupling is added to the collinear state by second variation. In r²SCAN the spin moments within atomic spheres are Zr −0.26, Fe 2.83, Ni 0.63 μB. The magnetic atoms are taken to be those of Fe and Ni.", "The spins lie in the plane at right angles to c. Along c they cost 0.053 meV per magnetic atom more, so K = −0.237 MJ/m³, to within about 0.019 from the k-points and how they are summed.", "In meV per magnetic atom, the energy along a less that along c is made of −0.057 from spin–orbit coupling in second variation with smearing, +0.003 from removing the smearing and +0.001 from the dipolar fields between the atoms (without a sample's shape). Half the change in each element's spin–orbit energy is Zr −0.006, Fe −0.027, Ni −0.010, Ge −0.016. That splits what two elements cause together equally between them, and would add up to the first part if second order were exact.", "Orbital moments are means over a site's atoms, projected on orthogonalised (Löwdin) atomic orbitals, in second variation, and positive where parallel to the atom's spin.", "As a magnet it has no easy axis, and so no magnetic hardness.", "The dipolar part is summed over the spin density of the run without spin–orbit coupling. It leaves out each atom's field on itself, taking an atom to be all the points that lie nearest to it.", "In its projected form, r²SCAN sees the spin density only along the direction that is being tested, so a tilt of the spins away from that direction has no exchange field. Symmetry lets the spins cant when they lie along some of these directions. The projected form leaves out the energy of that canting, which can exceed the whole anisotropy, and reverse its sign.", "The finest k-mesh has 2,880 points. The directions' energies are summed on it by tetrahedra, which have no smearing but converge more slowly with the k-mesh. The density, the spin and orbital moments and the elements' shares have a Gaussian smearing of 0.1 eV. The PAW data and the cutoff, of 561 eV, are the defaults of the DFT code."]}, "run_times": {"this_property": ["r²SCAN single point (9 atoms, 360 k-points, spin-polarised): 36 s on 4 vCPUs (Intel Xeon).", "NumPy and SciPy, dipolar sum over the spin density: 6 s on 4 vCPUs (Intel Xeon).", "r²SCAN single point with force-theorem magnetic anisotropy, continued from the converged state (9 atoms, 360 k-points, 2,880-point k-mesh for the non-self-consistent bands, spin-polarised): 4.3 min on 4 vCPUs (Intel Xeon).", "Together these used 20 vCPU-minutes."]}}